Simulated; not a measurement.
{"formula": "Fe3Co7", "space_group": "C2/m", "property": "electric field gradients and quadrupole couplings", "method": {"name": "r²SCAN", "program": "dft", "known_error": "In our tests on 74 crystals, none a known magnet or with a U, 83 quadrupole couplings lay typically 10% from the measured ones, but small ones can be far off, and in four salts with nearly degenerate d orbitals Fe's Mössbauer splittings were mostly 1.6 to 3 times too large."}, "notes": ["The gradients are for atoms at rest. Vzz is the tensor's principal value of largest size. A coupling is the size of eQVzz/h, for the isotope's tabulated quadrupole moment Q (Stone, IAEA, INDC(NDS)-0833, 2021). A site's number counts its element's sites in the structure's order.", "The gradients are those of the magnetic state, whose order, uneven filling of the orbitals or slight distortion can give a site a gradient or an asymmetry that the structure's symmetry forbids. Where it makes a site's atoms differ, the largest is given. An NQR line leaves out the hyperfine field of that order, which would split it.", "The remaining notes are on the crystal's structure and ground state.", "r²SCAN puts the magnetic metals Cr, Fe and Co too low in energy beside many of their compounds, so one that has been made can seem unstable, most of all where that element is among its competing phases.", "r²SCAN can give a metal moments that are too large, or that the real one lacks, and can choose the wrong order."], "caution": "Some of these results are doubtful; see the notes after them.", "structure": {"cell": {"a": 11.973, "b": 3.988, "c": 4.891, "beta": 105.83}, "sites": [["Fe", "2a", 0, 0, 0], ["Fe", "4i", 0.2012, 0, 0.7983], ["Co", "2c", 0, 0, 0.5], ["Co", "4i", 0.2001, 0, 0.299], ["Co", "4i", 0.3999, 0, 0.0991], ["Co", "4i", 0.4014, 0, 0.5978]], "relaxed_in": "r²SCAN", "starting_structure": "a calculated one from the Alexandria database"}, "values": {"sites": {"Fe1": {"Vzz_1e21_V_per_m2": -0.9, "asymmetry": 0.22}, "Fe2": {"Vzz_1e21_V_per_m2": 0.19, "asymmetry": 0.61}, "Co1": {"Vzz_1e21_V_per_m2": 1.83, "asymmetry": 0.53, "Vzz_axis": "along b", "isotope": "59Co", "quadrupole_coupling_size_MHz": 18.6, "highest_NQR_line_MHz": 3.87}, "Co2": {"Vzz_1e21_V_per_m2": -0.34, "asymmetry": 0.66, "Vzz_axis": "along c (towards a neighbouring Fe)", "isotope": "59Co", "quadrupole_coupling_size_MHz": 3.49, "highest_NQR_line_MHz": 0.713}, "Co3": {"Vzz_1e21_V_per_m2": 1.43, "asymmetry": 0.37, "Vzz_axis": "at 17° to its shortest bond (to Co)", "isotope": "59Co", "quadrupole_coupling_size_MHz": 14.6, "highest_NQR_line_MHz": 3.08}, "Co4": {"Vzz_1e21_V_per_m2": 0.47, "asymmetry": 0.39, "Vzz_axis": "towards a neighbouring Co", "isotope": "59Co", "quadrupole_coupling_size_MHz": 4.76, "highest_NQR_line_MHz": 1.0}}}, "ground_state": {"method": "r²SCAN", "program": "dft", "energy_above_hull_meV_per_atom": 17, "magnetic_order": "ferromagnetic"}, "notes_on_the_results": {"notes": ["At Co2, a coarser mesh of k-points changes the gradient by 6%.", "By Löwdin's projections, Co1's d orbitals hold 7.73 electrons, and dxy + dx²−y² − (dxz + dyz)/2 − dz² is +0.08, with z along the axis of Vzz; Co3's d orbitals hold 7.75 electrons, and dxy + dx²−y² − (dxz + dyz)/2 − dz² is +0.06, with z along the axis of Vzz; Co4's d orbitals hold 7.70 electrons, and dxy + dx²−y² − (dxz + dyz)/2 − dz² is +0.02, with z along the axis of Vzz. These counts move charge from anions to cations, so they compare only between sites with like neighbours, and to about 0.03 electron. A positive imbalance makes Vzz more positive, but uneven p orbitals, which aren't counted, often outweigh it.", "At Fe1 and Fe2, a coarser mesh of k-points may change the gradient by up to a quarter, or by 0.04 × 10²¹ V/m² where it is small.", "The remaining notes are on the crystal's structure and ground state.", "The crystal's relaxation moved far from the starting structure."]}, "run_times": {"this_property": ["r²SCAN single point with electric field gradients, 2 runs (10 atoms, spin-polarised): 2.6 min (1,911 k-points) and 4.8 min (4,131 k-points) on 16 vCPUs (AMD EPYC).", "r²SCAN single point (10 atoms, 972 k-points, spin-polarised): 96 s on 16 vCPUs (AMD EPYC).", "Together these used 2.4 vCPU-hours."]}}